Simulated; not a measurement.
{"formula": "NbAuAl", "space_group": "P6_3/mmc", "property": "magnetic ground state among collinear orders", "method": {"name": "r²SCAN", "program": "dft", "known_error": "On metals with no moment on V to Ni or in an f shell in our tests, it told rightly whether a magnet has a net moment or is an antiferromagnet in 4 of 7, gave moments to 7 of 18 that have no magnetic order, and made weak magnets' moments several times too large. Its competing phases and elements may have used any of our builds. Put on one zero, their energies agreed within 0.13 meV per atom in nine of ten, but about one magnetic run in fifty ended in another state."}, "notes": ["The moments are spins alone, and a site's is that within a sphere whose radius is about 0.4 of its atom's shortest bond.", "The values with spin–orbit coupling rest on a further run, with no atom moved and the spins started along c. All the others leave it out."], "caution": "Some of these results are doubtful; see the notes after them.", "structure": {"cell": {"a": 4.437, "c": 5.878}, "sites": [["Nb", "2a", 0, 0, 0], ["Au", "2c", "1/3", "2/3", 0.25], ["Al", "2d", "1/3", "2/3", 0.75]], "relaxed_in": "r²SCAN", "starting_structure": "a calculated one from the Alexandria database"}, "values": {"magnetic_order": "antiferromagnetic", "kind_of_order_is_decided_in_this_method": false, "net_moment_μB_per_formula_unit": 0.0, "site_moments_μB": {"Nb": [0.27, -0.27]}, "with_spin_orbit": {"sizes_of_spin_moments_μB": {"Nb": 0.18}}, "without_it_on_the_same_k_points": {"sizes_of_spin_moments_μB": {"Nb": 0.2}}}, "ground_state": {"method": "r²SCAN", "program": "dft", "energy_above_hull_meV_per_atom": 80}, "notes_on_the_results": {"notes": ["The magnetic order is undecided, since the lowest states are too close to rank with confidence. The values are for one of them. Spins are opposed in all of the Nb–Nb pairs at 2.94 Å. The spins form alternating (102) layers, 2.3 Å apart. Only some starts reach its moments, and DFT often gives such a metal moments that the real one lacks, so this one's may not be real.", "This is the lowest state found from eight collinear starts. With the full k-points, and relaxed only where that promised a gain, this state lies 1.1 meV per Nb below the state without moments. Relaxing this order promised next to no gain, so its structure is the one to which the parallel start relaxed."]}}